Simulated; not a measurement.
{"formula": "LuCu6O8I", "space_group": "Fm-3m", "property": "optical response and colour of a metal", "method": {"name": "r²SCAN", "program": "dft", "known_error": "In our tests on 21 metals, its reflectance near 633 nm missed the measured one by 4 percentage points in the median, but by 19 to 28 in copper, TiN and AuAl₂, and in an earlier test by 38 in VN."}, "notes": ["The spectrum is that of independent particles, without local fields or spin–orbit coupling. The free electrons' damping isn't calculated, but taken as 0.1 eV. The transitions between bands are smeared by 0.1 eV, and their lifetimes, which would smooth peaks and dips, are left out.", "A reflectance is a flat surface's at normal incidence, and the colour is that of its mirror reflection in daylight. They and ε are means over polarisations. The film is free-standing and has that mean ε, and the sunlight is AM1.5G. The sphere is far smaller than the wavelength, and a value for a range is a mean over photon energy. The dip is the lowest clear local minimum from 390 to 750 nm, and its place is only rough.", "r²SCAN puts the filled d bands of Cu too high, so any transitions from them begin too low, in a true metal by some tenths of an eV. These are the figures of the magnetic order that is given, and can change much with that order. The plasma energy and colour can be far off if the moments are false.", "The lowest plasmon is taken as the first energy at which ε₁ rises through zero with an ε₂ under 2, or under 5 if that zero is sharp. The strongest peak of energy loss can lie far higher. Over 8 eV ε₁ often grazes zero, so the plasmon can be many eV wide, and another zero could have counted. Its energy hasn't been tested against measurement.", "The remaining notes are on the crystal's structure and ground state.", "Without a U, r²SCAN can turn an insulating oxide or halide with moments into a metal.", "r²SCAN can give a metal moments that are too large, or that the real one lacks, and can choose the wrong order."], "structure": {"cell": {"a": 9.203}, "sites": [["Lu", "4a", 0, 0, 0], ["Cu", "24d", 0, 0.25, 0.25], ["I", "4b", 0.5, 0.5, 0.5], ["O", "32f", 0.1431, 0.1431, 0.1431]], "relaxed_in": "r²SCAN", "starting_structure": "a calculated one, made by putting other elements into a structure from the Materials Project or the Crystallography Open Database and relaxing it with the learned potential PET-OMat"}, "values": {"unscreened_plasma_energy_of_free_electrons_eV": 1.64, "lowest_plasmon_eV": 12.08, "interband_onset_eV": null, "reflectance_percent": {"450 nm": 29, "550 nm": 24, "633 nm": 30, "650 nm": 30}, "permittivity_at_633_nm": {"ε1": 4.4, "ε2": 7.3}, "dip_in_reflectance": {"wavelength_nm": 570, "reflectance_percent": 23}, "interband_ε2": {"0.5 eV": 11, "0.75 eV": 5.4, "1 eV": 8.9, "1.25 eV": 5.2, "1.5 eV": 6.4, "2 eV": 6.9, "3 eV": 4.6, "5 eV": 1.5}, "colour_CIELAB": {"L*": 58, "a*": 4, "b*": -5, "C*": 6}, "sunlight_absorbed_by_an_opaque_piece_percent": 72, "daylight_through_a_10_nm_film_percent": 57, "absorption_of_a_small_sphere_in_water_um2_per_um3": {"400 to 700 nm": 19, "700 to 1350 nm": 7.5}, "mean_interband_ε2_from_800_to_2500_nm": 7.3}, "ground_state": {"method": "r²SCAN", "program": "dft", "energy_above_hull_meV_per_atom": 0, "magnetic_order": "ferromagnetic"}, "notes_on_the_results": {"notes": ["The mean ε₁ first rises through zero at 0.38 eV, but with an ε₂ of 9.4 that is too damped to count as a plasmon. The lowest zero that is sharp, or has little loss, is the plasmon at 12.08 eV.", "Up to 8 eV, the mean ε₂ of the transitions between bands has 5 peaks, of which the lowest in energy and the most prominent are 13 at 0.6 eV, 8.9 at 1.0 eV, 7.4 at 2.6 eV and 5.8 at 6.9 eV. It is already over 1 at 0.3 eV, the lowest energy that is looked at, so no onset is given. A clear window, in which it stays under 1 just above the plasmon, is looked for only where the plasmon lies under 5 eV.", "Between 0.5 and 5 eV, a small sphere of it in water absorbs with its most prominent peak at 3.24 eV, where its cross-section for each volume is 33 μm² per μm³ and ε is 1.5 + 3.9i. The sphere's plasmon needs ε₁ near −3.5 and a small ε₂."]}, "run_times": {"this_property": ["r²SCAN single point with independent-particle optics (16 atoms, 8×8×8 k-mesh, 173 bands, k·p interpolation between the k-points, spin-polarised): 46 s on 16 vCPUs (Intel Xeon)."]}}